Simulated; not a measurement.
{"formula": "Na2Fe(SO4)2·2H2O", "space_group": "P2_1/c", "property": "refractive index and optical absorption", "method": {"name": "r²SCAN+U by independent particles, moved to HSE06's gap, without excitons, local fields, phonons or spin–orbit coupling", "program": "dft", "known_error": "We have no test on magnets, and in our tests on 54 other crystals with direct gaps over 1.2 eV, it missed the refractive index measured below the gap by 3% on average."}, "notes": ["In a magnet one shift for all transitions is crude, and those within an ion's own shell, which colour many such crystals, are missing.", "The onsets share the error of HSE06's gap. In our tests on 44 magnetic insulators of 3d metals, HSE06 missed the measured gap, mostly an edge of absorption, by 0.7 eV on average, and was usually too wide.", "The remaining notes are on the crystal's structure and ground state.", "In our tests on oxides, the gap in r²SCAN with a U missed measured ones by 0.5 eV on average, and was about as often too wide as too narrow.", "r²SCAN+U can choose the wrong magnetic order, or give one to a crystal that really has none."], "caution": "Some of these results are doubtful; see the notes after them.", "structure": {"cell": {"a": 5.72, "b": 12.916, "c": 5.453, "beta": 105.96}, "sites": [["Na", "4e", 0.4243, 0.1175, 0.7464], ["Fe", "2a", 0, 0, 0], ["H", "4e", 0.0927, 0.2044, -0.0027], ["H", "4e", 0.3172, 0.1533, 0.1885], ["S", "4e", 0.223, 0.6175, 0.0734], ["O", "4e", 0.013, 0.1696, 0.4894], ["O", "4e", 0.1886, 0.1402, 0.0299], ["O", "4e", 0.2318, 0.5397, 0.873], ["O", "4e", 0.2661, 0.5609, 0.3225], ["O", "4e", 0.4245, 0.6914, 0.0909]], "relaxed_in": "r²SCAN+U (U = 2.5 eV on Fe)", "starting_structure": "a calculated one from the Materials Project"}, "values": {"refractive_index_at_long_wavelengths": 1.59, "electronic_permittivity": 2.54, "refractive_index_at_589_nm": 1.61, "refractive_index_at_589_nm_by_polarisation": {"at 23° from c": 1.59, "along b": 1.6, "at 39° from a": 1.62}, "birefringence_at_long_wavelengths": 0.029, "birefringence_at_589_nm": 0.029, "abbe_number": 69, "onset_of_direct_absorption_at_1_per_μm_eV": 5.82, "onset_above_band_gap_eV": 1.49, "onset_of_direct_absorption_at_10_per_μm_eV": 6.35, "direct_absorption_at_589_nm_per_μm": 0, "efficiency_of_an_ideal_solar_cell_0.5_μm_thick_by_direct_absorption_percent": 0.0}, "ground_state": {"method": "r²SCAN+U", "program": "dft", "energy_above_hull_meV_per_atom": 0, "magnetic_order": "antiferromagnetic"}, "notes_on_the_results": {"notes": ["Every transition is moved up by 0.72 eV, which makes the least direct gap 4.32 eV, as in HSE06. That is also its band gap.", "The transition across r²SCAN+U's least direct gap is forbidden or nearly so: its Kane energy 2|p|²/m is under 0.01 eV. No transition at that point up to 3.0 eV higher has a mean Kane energy of 1 eV.", "Direct absorption that is under 1 per μm, but can still matter in a thick piece, begins at the least direct gap of 4.32 eV.", "Some polarisation reaches 1 per μm at 5.56 eV, but from 5.97 to 6.14 eV none does, and only at 6.18 eV do they all. The first polarisation lies at 3° from c and the last along b, 90° apart. In between, the strongest absorption falls back to 0.03 per μm, at 6.06 eV.", "Up to 11 eV, the mean ε₂, smoothed, has peaks of 0.43 at 6.4 eV, 0.30 at 7.2 eV and 0.32 at 7.7 eV.", "A weaker band lies below the main absorption, and the onset at 1 per μm may be either's."]}, "run_times": {"this_property": ["HSE06 single point with band energies (76 atoms, 8 k-points, bands at 4 k-points, spin-polarised): 2.6 min on 32 vCPUs (AMD EPYC).", "r²SCAN+U single point with independent-particle optics, 2 runs (76 atoms, 56 k-points, spin-polarised): 15 min (1 k-point for the optics, 136 empty bands) and 2.8 h (206 empty bands) on 16 vCPUs (AMD EPYC).", "Together these used 50 vCPU-hours."]}}